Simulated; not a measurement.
{"formula": "BaMn2V2O8", "space_group": "I4_1/acd", "property": "dielectric response", "method": {"name": "r²SCAN+U (U = 1.7 eV on Mn and 1 eV on V) finite displacements for the vibrations and the Born charges, by forces and Berry phases, and HSE06 perturbation theory for the electronic permittivity, at 0 K, in its magnetic order", "program": "dft", "known_error": "In our tests of this method on magnetic insulators in which HSE06 gave a value, most of them with a U, the electronic permittivity was typically 5% from the measured one (12 crystals, whose mean errors reached 10%), and the static one typically 7% (15, many measured at room temperature, whose mean errors reached 21%)."}, "notes": ["Perturbation theory here doesn't take r²SCAN with spin, so the electronic permittivity is HSE06's, on the same structure.", "The indices and the reflectance, at normal incidence, hold well below the gap and above the vibrations, and the polarisability is by Clausius and Mossotti's relation. A single permittivity is a mean over directions, and the single index and the reflectance follow from the mean electronic permittivity. The principal indices are listed lowest first, and the birefringence is their spread.", "Tensors have x along a and y in the plane of a and b, and a Born tensor is that of the atom at its site's listed position, with a row for each direction of the field. An element's sites are numbered in the structure's order.", "The listed frequencies are harmonic, at Γ and transverse, with each degenerate set given once. Stability away from Γ wasn't calculated.", "The remaining notes are on the crystal's structure and ground state.", "In our tests on oxides of divalent Mn or Ni, the gap in r²SCAN with a U was mostly too narrow, by up to 1.8 eV.", "r²SCAN+U can choose the wrong magnetic order, or give one to a crystal that really has none."], "caution": "Some of these results are doubtful; see the notes after them.", "values": {"static_permittivity": null, "electronic_permittivity": 4.19, "ionic_permittivity": null, "refractive_index": 2.05, "principal_refractive_indices": [2.025, 2.059, 2.059], "birefringence": 0.034, "reflectance_below_the_gap": 0.118, "electronic_polarisability_Å3_per_formula_unit": 21.2, "static_permittivity_tensor": null, "electronic_permittivity_tensor": [[4.24, 0, 0], [0, 4.24, 0], [0, 0, 4.1]], "born_charges_e": [{"site": "Ba", "mean": 2.89, "tensor": [[3.06, 0.12, 0], [-0.12, 3.06, 0], [0, 0, 2.56]]}, {"site": "Mn", "mean": 2.71, "tensor": [[2.68, 0, 0.39], [0, 2.68, -0.39], [0.09, -0.09, 2.77]]}, {"site": "V", "mean": 3.63, "tensor": [[3.74, 0, 0], [0, 3.69, -0.21], [0, 0.41, 3.45]]}, {"site": "O1", "mean": -1.9, "tensor": [[-2.25, -0.99, 0.7], [-0.95, -2.03, 0.51], [0.64, 0.53, -1.42]]}, {"site": "O2", "mean": -1.99, "tensor": [[-2.03, -0.68, -1.18], [-0.48, -1.62, -0.66], [-1.01, -0.85, -2.33]]}], "infrared_active_frequencies_cm-1": [24, 89, 93, 113, 128, 139, 159, 177, 185, 196, 217, 222, 233, 237, 280, 295, 331, 336, 356, 372, 382, 391, 430, 749, 760, 773, 780, 815, 851], "permittivity_that_each_adds": null, "other_optical_frequencies_cm-1": [62, 66, 68, 69, 90, 92, 120, 120, 122, 122, 130, 134, 141, 143, 144, 151, 154, 162, 163, 176, 177, 179, 186, 192, 195, 201, 204, 207, 210, 214, 218, 219, 227, 249, 254, 256, 256, 263, 266, 272, 273, 284, 289, 299, 319, 323, 335, 336, 344, 361, 362, 366, 371, 374, 382, 387, 387, 389, 390, 399, 401, 405, 414, 415, 420, 423, 439, 732, 743, 744, 746, 765, 777, 778, 787, 794, 813, 815, 815, 823, 843, 850, 854, 883, 893], "highest_polar_longitudinal_frequency_cm-1": 894}, "structure": {"origin_choice": 2, "cell": {"a": 12.613, "c": 8.651}, "sites": [["Ba", "8a", 0, 0.25, 0.375], ["Mn", "16f", 0.1688, 0.4188, 0.125], ["V", "16e", 0.0788, 0, 0.25], ["O", "32g", 0.0015, 0.0879, 0.657], ["O", "32g", 0.1554, 0.0722, 0.3796]], "relaxed_in": "r²SCAN+U (U = 1.7 eV on Mn and 1 eV on V)", "starting_structure": "a measured one from the Crystallography Open Database"}, "ground_state": {"method": "r²SCAN+U", "program": "dft", "energy_above_hull_meV_per_atom": 0, "magnetic_order": "antiferromagnetic"}, "notes_on_the_results": {"notes": ["The static permittivity is too unsure to count as a result. It rests on a polar vibration so soft, at 24 cm⁻¹, that a small error in the forces would change it by more than a fifth. As calculated, the static permittivity would be 12.6 in the plane of a and b and 34.5 along c, with a mean of 19.9. The polar vibrations' mean frequency, weighted by what each adds and taken over inverse squares, is only roughly 32 cm⁻¹.", "The lowest optical vibration's kinetic energy is 47% Ba, 25% O and 24% V, and the highest one's 73% O and 27% V.", "The structure's symmetry forbids piezoelectricity.", "For comparison, the crystal was relaxed again and calculated wholly in PBEsol, with a U of 3.9 eV on Mn and 2.4 eV on V. Its volume there is 0.3% smaller. Its gap on the k-mesh is then 2.58 eV. That gives a mean electronic permittivity of 4.69 and no firm static one, with the lowest vibration at 6i cm⁻¹. That relaxation, and any run in PBEsol with phonons or Berry phases, count in this record's times, but not in its values."]}, "run_times": {"this_property": ["r²SCAN+U finite-difference Γ-point phonons with their ground state (52 atoms, 32 k-points, spin-polarised): 29 min on 16 vCPUs (AMD EPYC).", "r²SCAN+U single point with Berry-phase polarisation, 21 runs (52 atoms, 4×4×4 k-mesh, spin-polarised): 59 s to 2.9 min each on 16 vCPUs (AMD EPYC), summing to 49 min.", "HSE06 single point (52 atoms, 2×2×2 k-mesh, spin-polarised): 84 s on 16 vCPUs (AMD EPYC).", "HSE06 DFPT permittivity and Born charges with their ground state (52 atoms, 2×2×2 k-mesh, further k-points of its own for the field's response, spin-polarised): 9.6 min on 32 vCPUs (AMD EPYC).", "PBEsol+U single point, 2 runs (52 atoms, spin-polarised): 19 s (3×3×3 k-mesh) and 42 s (81 k-points) on 16 vCPUs (AMD EPYC).", "PBEsol+U relaxation (52 atoms, 3×3×3 k-mesh, spin-polarised, 4 steps): 30 s on 16 vCPUs (AMD EPYC).", "PBEsol+U single point with band energies, 3 runs (52 atoms, 81 k-points, spin-polarised): from 69 s (bands at 15 k-points) to 1.8 min (bands at 33 k-points) on 16 vCPUs (AMD EPYC), summing to 4.2 min.", "PBEsol+U DFPT Γ-point phonons, permittivity and Born charges with their ground state (52 atoms, 3×3×3 k-mesh, further k-points of its own for the field's response, spin-polarised): 13 min on 16 vCPUs (AMD EPYC).", "Together these used 31 vCPU-hours."]}}